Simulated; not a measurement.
{"material": "amorphous AlNbO₄ on InAs", "family": "amorphous insulators on silicon, germanium and other cubic channels", "design": {"channel": "InAs", "host": "Al", "guest": "Nb", "share": 0.5, "nitrogen": 0}, "what": "one cell of amorphous AlNbO₄", "formula": "Al18Nb18O72", "method": "Quenched from the melt with the learned potential PET-MAD, which also gave the vibrations, and relaxed with its cell in r²SCAN (our DFT code). The gap with vibrations is from one snapshot, so its difference from the gap at rest is noisy. A gap is at Γ. It passes over one filled level for every 20 anions, and up to as many empty ones that are spread over fewer than ten atoms. Our DFT code is version 0.2.0, and VASP is version 6.6.1, in our patched build r10. PET-MAD gives forces in two ways, as the gradient of its energy and by a quicker direct prediction, which needn't agree with it. This cell was quenched with the gradient, and the glasses in the method's own check against measurements with the direct forces. The optical permittivity is from r²SCAN in VASP.", "check_against_measurements": {"summary": "This method failed its check, against internal photoemission from one group on 12 channels and photoemission from seven groups on silicon. Between channels, a change in the insulator's conduction edge over the channel's valence edge was 0.68 eV off (root mean square), where 0.5 was allowed and predicting no change gives 0.70. A change of insulator was 0.69 eV off for electrons, against 0.64, and 0.87 for holes, against 0.92. Without silica, both were about twice as far off as predicting no change. Against internal photoemission, the conduction edges of insulators other than silica lay 0.5 eV too low on silicon, on average, and 0.5 eV too high on germanium. Barriers for holes were 0.7 eV too high on average, and Al₂O₃'s and HfO₂'s on silicon 0.9 to 2.3 eV too high. Nine of the alloy channels weren't compared, SiGe among them. The channel's gap, which the barrier for electrons subtracts, is unchecked, as are the density, the permittivity and the bonds.", "properties": {}}, "caveats": ["By our own rule, a cell is partly crystallised if its cations' strongest Bragg peak is over half a perfect crystal's. Glassy ones have 0.15 to 0.4 of it, and some lie between.", "The hybrid's gaps of these glasses can miss those of real films by about 2 eV either way. Silica's is 9.9 eV against a measured 8.9 (Afanas'ev and Stesmans, 2000)."], "quench_ps": 13.8, "partly_crystallised": false, "density_g_cm3": 3.506, "optical_permittivity_zz": 3.486, "gap_ev": {"r2scan": 3.901, "hse06": 4.991, "dielectric_dependent_pbe0": 6.109, "dielectric_dependent_pbe0_with_vibrations": 5.861}, "cations": {"Al": {"anions_around": 4.389, "median_bond_angstrom": 1.786}, "Nb": {"anions_around": 5.167, "median_bond_angstrom": 1.923}}, "largest_force_left_ev_angstrom": 0.046, "structure_from_learned_potential": {"lattice_angstrom": [[11.67, 0.0, 0.0], [0.0, 11.67, 0.0], [0.0, 0.0, 11.67]], "sites_fractional": [["O", 0.9532, 0.7747, 0.7224], ["Al", 0.3231, 0.1918, 0.1341], ["O", 0.5939, 0.5596, 0.8399], ["O", 0.6884, 0.1855, 0.643], ["Nb", 0.7055, 0.5846, 0.7264], ["Al", 0.3449, 0.3913, 0.0003], ["O", 0.3341, 0.4039, 0.8409], ["O", 0.2075, 0.8363, 0.7121], ["Al", 0.6225, 0.9632, 0.8578], ["O", 0.8041, 0.663, 0.8435], ["O", 0.5905, 0.4098, 0.2362], ["O", 0.3106, 0.7529, 0.9606], ["Nb", 0.3928, 0.8795, 0.024], ["O", 0.7132, 0.8732, 0.7748], ["O", 0.5303, 0.9712, 0.7116], ["O", 0.1544, 0.3406, 0.3611], ["Al", 0.4015, 0.0699, 0.4662], ["Al", 0.8552, 0.7018, 0.2936], ["O", 0.6767, 0.2388, 0.0762], ["O", 0.5515, 0.6038, 0.0978], ["O", 0.7198, 0.6304, 0.2738], ["O", 0.0544, 0.2183, 0.5012], ["O", 0.3387, 0.7245, 0.4715], ["O", 0.0745, 0.5874, 0.5772], ["O", 0.1867, 0.1574, 0.189], ["Al", 0.553, 0.0719, 0.2546], ["Nb", 0.1841, 0.6449, 0.9612], ["O", 0.6795, 0.7028, 0.6235], ["O", 0.9377, 0.9335, 0.8679], ["O", 0.4092, 0.8478, 0.1762], ["O", 0.558, 0.5477, 0.4302], ["O", 0.964, 0.0842, 0.6838], ["O", 0.1215, 0.7256, 0.0835], ["Nb", 0.0953, 0.8712, 0.3814], ["Nb", 0.3676, 0.3792, 0.693], ["Nb", 0.5817, 0.5695, 0.2531], ["O", 0.6661, 0.1309, 0.3402], ["O", 0.3143, 0.3515, 0.1568], ["O", 0.9246, 0.4148, 0.4361], ["O", 0.8346, 0.1362, 0.4635], ["Nb", 0.9841, 0.0772, 0.842], ["O", 0.1538, 0.6404, 0.8003], ["Al", 0.6824, 0.1111, 0.5067], ["O", 0.8087, 0.8341, 0.2361], ["O", 0.5081, 0.297, 0.688], ["O", 0.4539, 0.9978, 0.3412], ["O", 0.4526, 0.6771, 0.2993], ["O", 0.537, 0.8305, 0.4663], ["Nb", 0.0407, 0.099, 0.1724], ["Al", 0.2353, 0.4277, 0.2653], ["O", 0.6926, 0.3221, 0.8422], ["Nb", 0.091, 0.7262, 0.6732], ["Nb", 0.7151, 0.1913, 0.9304], ["Al", 0.2025, 0.2568, 0.4819], ["O", 0.4605, 0.7714, 0.679], ["O", 0.2465, 0.3226, 0.6103], ["Nb", 0.4092, 0.578, 0.4638], ["Nb", 0.7662, 0.929, 0.1175], ["O", 0.4739, 0.1836, 0.1807], ["Al", 0.6585, 0.3213, 0.6957], ["O", 0.3348, 0.0374, 0.0443], ["O", 0.7297, 0.0156, 0.9652], ["Nb", 0.359, 0.8864, 0.6951], ["Nb", 0.2999, 0.1078, 0.8793], ["O", 0.3433, 0.95, 0.8529], ["O", 0.3191, 0.2366, 0.9834], ["O", 0.7049, 0.9627, 0.5457], ["Nb", 0.6136, 0.8532, 0.6089], ["Al", 0.8171, 0.1383, 0.3116], ["O", 0.3927, 0.519, 0.6183], ["O", 0.9477, 0.2175, 0.277], ["Al", 0.0636, 0.6488, 0.1976], ["O", 0.5253, 0.1167, 0.5348], ["O", 0.8727, 0.186, 0.887], ["O", 0.8623, 0.5349, 0.6691], ["Nb", 0.4085, 0.8252, 0.3539], ["Al", 0.5959, 0.5153, 0.9839], ["O", 0.5883, 0.1183, 0.8455], ["Al", 0.8414, 0.8161, 0.8344], ["Al", 0.5298, 0.1339, 0.6919], ["Al", 0.0099, 0.3064, 0.3835], ["O", 0.018, 0.9931, 0.4474], ["O", 0.7488, 0.5102, 0.012], ["O", 0.0275, 0.0926, 0.0186], ["O", 0.3025, 0.1674, 0.431], ["Al", 0.9648, 0.1019, 0.5355], ["O", 0.2513, 0.8787, 0.3435], ["O", 0.8647, 0.6603, 0.4419], ["Nb", 0.9279, 0.5459, 0.5272], ["O", 0.1052, 0.7976, 0.5212], ["O", 0.0181, 0.7444, 0.3085], ["O", 0.3469, 0.9606, 0.5565], ["O", 0.6236, 0.9689, 0.1693], ["Al", 0.5535, 0.309, 0.1341], ["O", 0.8196, 0.7981, 0.0045], ["O", 0.3765, 0.1465, 0.7476], ["O", 0.1385, 0.531, 0.2304], ["O", 0.0608, 0.9558, 0.2247], ["O", 0.9132, 0.6275, 0.168], ["O", 0.8472, 0.0564, 0.1841], ["O", 0.5017, 0.3939, 0.0154], ["Nb", 0.8591, 0.6243, 0.0069], ["O", 0.6695, 0.4557, 0.6393], ["O", 0.3339, 0.4791, 0.3704], ["O", 0.5348, 0.8848, 0.9562], ["O", 0.0005, 0.5821, 0.9606], ["O", 0.1504, 0.1079, 0.8317], ["O", 0.26, 0.5189, 0.0096]]}, "structure_after_r2scan": {"lattice_angstrom": [[11.853, 0.248, 0.083], [0.248, 11.962, -0.039], [0.083, -0.039, 11.064]], "sites_fractional": [["O", 0.9615, 0.7647, 0.7403], ["Al", 0.3219, 0.1913, 0.1471], ["O", 0.5884, 0.5557, 0.8321], ["O", 0.686, 0.1862, 0.645], ["Nb", 0.7058, 0.5834, 0.7207], ["Al", 0.3428, 0.3853, 0.0094], ["O", 0.3205, 0.3968, 0.8474], ["O", 0.2206, 0.8234, 0.7172], ["Al", 0.6292, 0.9712, 0.8561], ["O", 0.7884, 0.6672, 0.8464], ["O", 0.5775, 0.4129, 0.2444], ["O", 0.3249, 0.7648, 0.9654], ["Nb", 0.4074, 0.8877, 0.0251], ["O", 0.7248, 0.8781, 0.771], ["O", 0.5415, 0.9768, 0.7088], ["O", 0.1505, 0.3419, 0.3647], ["Al", 0.4058, 0.0764, 0.4675], ["Al", 0.8198, 0.6984, 0.293], ["O", 0.6816, 0.2358, 0.0899], ["O", 0.5215, 0.5947, 0.097], ["O", 0.6908, 0.6376, 0.2717], ["O", 0.0516, 0.2164, 0.4997], ["O", 0.3442, 0.7438, 0.5083], ["O", 0.0833, 0.6009, 0.5665], ["O", 0.1894, 0.1468, 0.2017], ["Al", 0.5589, 0.0744, 0.2527], ["Nb", 0.2196, 0.6508, 0.9552], ["O", 0.6878, 0.7033, 0.6166], ["O", 0.9403, 0.9353, 0.8758], ["O", 0.4299, 0.851, 0.1824], ["O", 0.5326, 0.5448, 0.443], ["O", 0.9752, 0.066, 0.6728], ["O", 0.1031, 0.6993, 0.0536], ["Nb", 0.1017, 0.871, 0.3626], ["Nb", 0.3594, 0.374, 0.6933], ["Nb", 0.5587, 0.5691, 0.2577], ["O", 0.67, 0.1362, 0.3348], ["O", 0.3087, 0.3472, 0.1679], ["O", 0.9293, 0.421, 0.4352], ["O", 0.8352, 0.1352, 0.463], ["Nb", 0.989, 0.0709, 0.8403], ["O", 0.1659, 0.6335, 0.7996], ["Al", 0.685, 0.1117, 0.5034], ["O", 0.8065, 0.838, 0.2536], ["O", 0.5082, 0.3058, 0.6858], ["O", 0.4585, 0.003, 0.3379], ["O", 0.4343, 0.6827, 0.3111], ["O", 0.5464, 0.8303, 0.4635], ["Nb", 0.0495, 0.0867, 0.1811], ["Al", 0.2217, 0.4321, 0.2678], ["O", 0.6888, 0.32, 0.8473], ["Nb", 0.0969, 0.7326, 0.6692], ["Nb", 0.7181, 0.1894, 0.9331], ["Al", 0.1958, 0.2531, 0.4841], ["O", 0.4848, 0.7759, 0.6957], ["O", 0.2375, 0.3216, 0.6148], ["Nb", 0.387, 0.5898, 0.4746], ["Nb", 0.7759, 0.9274, 0.1206], ["O", 0.4746, 0.1859, 0.1845], ["Al", 0.6563, 0.3242, 0.6928], ["O", 0.3441, 0.0389, 0.0479], ["O", 0.7348, 0.0191, 0.9636], ["Nb", 0.366, 0.8737, 0.6878], ["Nb", 0.3007, 0.1079, 0.8776], ["O", 0.352, 0.9528, 0.8435], ["O", 0.3135, 0.2329, 0.988], ["O", 0.7078, 0.9631, 0.5321], ["Nb", 0.6289, 0.8583, 0.6119], ["Al", 0.8197, 0.1434, 0.3041], ["O", 0.3696, 0.518, 0.629], ["O", 0.9457, 0.2199, 0.2704], ["Al", 0.0502, 0.637, 0.1858], ["O", 0.5278, 0.1225, 0.5312], ["O", 0.8719, 0.1779, 0.8784], ["O", 0.8688, 0.5427, 0.6682], ["Nb", 0.4145, 0.8364, 0.3666], ["Al", 0.58, 0.5058, 0.9814], ["O", 0.5882, 0.123, 0.8521], ["Al", 0.8461, 0.8157, 0.8435], ["Al", 0.5329, 0.1414, 0.6943], ["Al", 0.0082, 0.3074, 0.378], ["O", 0.0221, 0.0123, 0.3985], ["O", 0.7245, 0.5049, 0.0225], ["O", 0.0335, 0.1043, 0.0212], ["O", 0.3028, 0.1695, 0.4321], ["Al", 0.9701, 0.0982, 0.5197], ["O", 0.2563, 0.8818, 0.3471], ["O", 0.8669, 0.6631, 0.4367], ["Nb", 0.9392, 0.5524, 0.5229], ["O", 0.0861, 0.8266, 0.529], ["O", 0.0568, 0.7358, 0.3037], ["O", 0.3591, 0.9593, 0.5476], ["O", 0.6313, 0.9704, 0.1676], ["Al", 0.5536, 0.3063, 0.1419], ["O", 0.82, 0.8008, 0.0089], ["O", 0.3802, 0.1563, 0.7453], ["O", 0.1131, 0.5119, 0.2132], ["O", 0.0815, 0.9358, 0.1915], ["O", 0.9002, 0.6336, 0.1741], ["O", 0.8601, 0.0478, 0.1855], ["O", 0.4977, 0.3836, 0.0155], ["Nb", 0.8376, 0.607, 0.0078], ["O", 0.6857, 0.4514, 0.6326], ["O", 0.3058, 0.5064, 0.3704], ["O", 0.5462, 0.8889, 0.9535], ["O", 0.9557, 0.5335, 0.9565], ["O", 0.1556, 0.0998, 0.8259], ["O", 0.2869, 0.5271, 0.0221]]}, "run_times": ["r²SCAN and HSE06 on the channel's crystal in our DFT code (8 atoms): 52 s on 16 vCPUs (AMD EPYC).", "melt and quench of the insulator on the channel with PET-MAD, 10 runs (262 atoms): 832 to 2,066 s each on 16 vCPUs (AMD EPYC).", "r²SCAN relaxation of the stack in our DFT code, 10 runs (262 atoms): 267 to 650 s each on 16 vCPUs (AMD EPYC, Intel Xeon).", "melt, quench and vibrations of the glass with PET-MAD, on its energy's gradient, 6 runs (108 atoms): 4,153 to 4,322 s each on 4 vCPUs (AMD EPYC).", "r²SCAN relaxation of the glass in our DFT code, 6 runs (108 atoms): 162 to 330 s each on 16 vCPUs (AMD EPYC, Intel Xeon).", "levels of the glass in our DFT code, once with HSE06 and twice with dielectric-dependent PBE0, 6 runs (108 atoms): 221 to 320 s each on 16 vCPUs (AMD EPYC, Intel Xeon)."]}